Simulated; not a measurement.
{"formula": "Sc2TiS4", "space_group": "C2/m", "property": "band gap", "method": {"name": "HSE06, without phonons or spin–orbit coupling", "program": "dft", "known_error": "In our tests on 44 magnetic insulators of 3d metals, HSE06 missed the measured gap, mostly an edge of absorption, by 0.7 eV on average, and was usually too wide."}, "notes": ["Whether the gap is direct is judged in the zone of the magnetic cell, which is twice as large as the crystal's primitive cell and folds its bands.", "HSE06 can hold up moments and open a false gap in a compound that is really a metal, as many with one d electron or a mixed valence are.", "The remaining notes are on the crystal's structure and ground state.", "r²SCAN can choose the wrong magnetic order, or give one to a crystal that really has none."], "structure": {"cell": {"a": 13.481, "b": 3.652, "c": 6.449, "beta": 119.24}, "sites": [["Sc", "4i", 0.2645, 0, 0.2524], ["Ti", "2a", 0, 0, 0], ["S", "4i", 0.1206, 0, 0.8025], ["S", "4i", 0.3691, 0, 0.7181]], "relaxed_in": "r²SCAN", "starting_structure": "a calculated one from the Alexandria database"}, "values": {"band_gap_eV": 1.04, "gap_type": "indirect", "least_direct_gap_eV": 1.45}, "ground_state": {"method": "r²SCAN", "program": "dft", "energy_above_hull_meV_per_atom": 56, "band_gap_eV": 0.32, "magnetic_order": "antiferromagnetic"}, "run_times": {"this_property": ["HSE06 single point with band energies (14 atoms, 36 k-points, bands at 14 k-points, spin-polarised): 51 s on 16 vCPUs (AMD EPYC)."]}}